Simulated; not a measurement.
{"series": "Core levels after adsorption of aromatic rings on Ru(0001), with a full layer of H in fcc hollows", "what_changes": "the ring", "about": "These values are gathered from the members' own records, and the series may have further members that aren't given here. A pair of members is compared in the methods that have both. The methods disagree on it if two put it in opposite orders, each by more than any stated margin, and it's otherwise too close to tell if one is within that margin. Signs are counted likewise. A percentage is null where the mean size is within the margin. Agreement between methods doesn't show that they're right.", "quantities": [{"quantity": "N 1s binding energy from the Fermi level, in eV", "methods_and_checks": ["Plane-wave PAW DFT in VASP 6.6.1, as the difference of total energies with and without a core hole, corrected on a surface for the hole's periodic images. Each functional takes the same structure, which r²SCAN+rVV10 in our DFT code relaxed, mostly from a learned potential's proposal. Each element's binding energies are tied to one measured line, so the functionals' agreement on their size shows little, and it's their changes between members that test them. The runs have a frozen core, and on our test molecules r²SCAN's 2p shifts of Al, Si, P and S were on average 6 to 7% larger than all-electron PySCF's, by up to 0.6 eV, and some metals' were off by as large a share or more. A small shift whose initial- and final-state parts nearly cancel can be off by a larger one. A member with unlike atoms of an element gives the sort that its note names. Unless the quantity names an element, that atom can be of another element from one member to the next, as the one that binds comes first. Outside metals each face has its own zero, its vacuum level, so a change of binding energy between faces includes that of their potentials, and spectra wouldn't show it as it stands. Members can differ in their site and coverage, and their own records have the known errors."], "members": [{"member": "triazole", "note": "1s of N in triazole, bonded to C and N, and to Ru of the surface; its sort is unchecked against measurements", "r²SCAN": 399.92, "RPBE": 399.85, "PBEsol": 400.02}, {"member": "benzotriazole", "note": "1s of N in benzotriazole (which has no bond to the surface), bonded to 2 N; its own record has a doubt; its sort is unchecked against measurements", "r²SCAN": 399.62, "RPBE": 399.54, "PBEsol": 399.65}], "agreement": {"margin": 0.1, "all methods": {"on_each_member's_sign": {"agree": 2, "disagree": 0}, "on_each_pair's_order": {"agree": 1, "disagree": 0}}, "RPBE against r²SCAN": {"on_each_member's_sign": {"agree": 2, "disagree": 0}, "on_each_pair's_order": {"agree": 1, "disagree": 0}, "mean_difference": -0.075, "mean_absolute_difference_as_percent_of_the_mean_size": 0.0, "mean_absolute_difference_in_changes_between_members_as_percent_of_their_mean_size": 3.3}, "PBEsol against r²SCAN": {"on_each_member's_sign": {"agree": 2, "disagree": 0}, "on_each_pair's_order": {"agree": 1, "disagree": 0}, "mean_difference": 0.065, "mean_absolute_difference_as_percent_of_the_mean_size": 0.0, "mean_absolute_difference_in_changes_between_members_as_percent_of_their_mean_size": 23.3}}}, {"quantity": "shift of the named atom's line from the free molecule's, in eV", "methods_and_checks": ["Plane-wave PAW DFT in VASP 6.6.1, as the difference of total energies with and without a core hole, corrected on a surface for the hole's periodic images. Each functional takes the same structure, which r²SCAN+rVV10 in our DFT code relaxed, mostly from a learned potential's proposal. Each element's binding energies are tied to one measured line, so the functionals' agreement on their size shows little, and it's their changes between members that test them. The runs have a frozen core, and on our test molecules r²SCAN's 2p shifts of Al, Si, P and S were on average 6 to 7% larger than all-electron PySCF's, by up to 0.6 eV, and some metals' were off by as large a share or more. A small shift whose initial- and final-state parts nearly cancel can be off by a larger one. A member with unlike atoms of an element gives the sort that its note names. Unless the quantity names an element, that atom can be of another element from one member to the next, as the one that binds comes first. Outside metals each face has its own zero, its vacuum level, so a change of binding energy between faces includes that of their potentials, and spectra wouldn't show it as it stands. Members can differ in their site and coverage, and their own records have the known errors."], "members": [{"member": "triazole", "note": "1s of N in triazole, bonded to C and N, and to Ru of the surface; counted from free triazole's N bonded to C and N; its sort is unchecked against measurements", "r²SCAN": -0.87, "RPBE": -1.02, "PBEsol": -0.87}, {"member": "benzotriazole", "note": "1s of N in benzotriazole (which has no bond to the surface), bonded to 2 N; counted from free benzotriazole's N bonded to 2 N; its own record has a doubt; its sort is unchecked against measurements", "r²SCAN": -1.53, "RPBE": -1.62, "PBEsol": -1.54}], "agreement": {"margin": 0.1, "all methods": {"on_each_member's_sign": {"agree": 2, "disagree": 0}, "on_each_pair's_order": {"agree": 1, "disagree": 0}}, "RPBE against r²SCAN": {"on_each_member's_sign": {"agree": 2, "disagree": 0}, "on_each_pair's_order": {"agree": 1, "disagree": 0}, "mean_difference": -0.12, "mean_absolute_difference_as_percent_of_the_mean_size": 10.0, "mean_absolute_difference_in_changes_between_members_as_percent_of_their_mean_size": 9.1}, "PBEsol against r²SCAN": {"on_each_member's_sign": {"agree": 2, "disagree": 0}, "on_each_pair's_order": {"agree": 1, "disagree": 0}, "mean_difference": -0.005, "mean_absolute_difference_as_percent_of_the_mean_size": 0.4, "mean_absolute_difference_in_changes_between_members_as_percent_of_their_mean_size": 1.5}}}, {"quantity": "C 1s binding energy from the Fermi level, in eV", "methods_and_checks": ["Plane-wave PAW DFT in VASP 6.6.1, as the difference of total energies with and without a core hole, corrected on a surface for the hole's periodic images. Each functional takes the same structure, which r²SCAN+rVV10 in our DFT code relaxed, mostly from a learned potential's proposal. Each element's binding energies are tied to one measured line, so the functionals' agreement on their size shows little, and it's their changes between members that test them. The runs have a frozen core, and on our test molecules r²SCAN's 2p shifts of Al, Si, P and S were on average 6 to 7% larger than all-electron PySCF's, by up to 0.6 eV, and some metals' were off by as large a share or more. A small shift whose initial- and final-state parts nearly cancel can be off by a larger one. A member with unlike atoms of an element gives the sort that its note names. Unless the quantity names an element, that atom can be of another element from one member to the next, as the one that binds comes first. Outside metals each face has its own zero, its vacuum level, so a change of binding energy between faces includes that of their potentials, and spectra wouldn't show it as it stands. Members can differ in their site and coverage, and their own records have the known errors."], "members": [{"member": "triazole", "note": "1s of C in triazole, bonded to H and 2 N; the mean of 1 at 285.95 and 1 at 286.40 in r²SCAN; its own record has a doubt; its sort is unchecked against measurements", "r²SCAN": 286.17, "RPBE": 286.06, "PBEsol": 286.14}, {"member": "benzotriazole", "note": "1s of C in benzotriazole (which has no bond to the surface), bonded to N and 2 C; the mean of 1 at 285.04 and 1 at 285.61 in r²SCAN; its own record has a doubt; its sort is unchecked against measurements", "r²SCAN": 285.33, "RPBE": 285.26, "PBEsol": 285.35}], "agreement": {"margin": 0.1, "all methods": {"on_each_member's_sign": {"agree": 2, "disagree": 0}, "on_each_pair's_order": {"agree": 1, "disagree": 0}}, "RPBE against r²SCAN": {"on_each_member's_sign": {"agree": 2, "disagree": 0}, "on_each_pair's_order": {"agree": 1, "disagree": 0}, "mean_difference": -0.09, "mean_absolute_difference_as_percent_of_the_mean_size": 0.0, "mean_absolute_difference_in_changes_between_members_as_percent_of_their_mean_size": 4.8}, "PBEsol against r²SCAN": {"on_each_member's_sign": {"agree": 2, "disagree": 0}, "on_each_pair's_order": {"agree": 1, "disagree": 0}, "mean_difference": -0.005, "mean_absolute_difference_as_percent_of_the_mean_size": 0.0, "mean_absolute_difference_in_changes_between_members_as_percent_of_their_mean_size": 6.0}}}]}